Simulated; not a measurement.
{"material": "amorphous Al₀.₈Hf₀.₂O₁.₆ on monolayer WSe₂", "family": "amorphous insulators on monolayer channels", "design": {"channel": "WSe2", "host": "Al", "guest": "Hf", "share": 0.2, "nitrogen": 0}, "what": "one periodic stack of amorphous Al₀.₈Hf₀.₂O₁.₆ and monolayer WSe₂, with two interfaces", "formula": "Al44Hf11W12H8O92Se24", "method": "A stack is periodic, with one perfect trigonal prismatic sheet of 12 formula units between the two faces of a film of the insulator. The film was melted and quenched alone by the learned potential PET-MAD, with every mass set to 25 u, and four hydrogens on each face, which extra anions balance (two H₂O in an oxide). Restraints kept it within 21 Å, the anions apart, and each hydrogen on an anion near its face. That potential, with D3's dispersion, laid the sheet on the film and set the stack's height. Then r²SCAN+rVV10 relaxed its atoms for up to about eight steps at Γ, and r²SCAN at one other k-point lined up the sheet and the film's middle by the potentials at their atoms. The insulator's edges are medians over 6 cells of the glass alone, which PET-MAD quenched and r²SCAN relaxed. They are from PBE0 with 1/ε∞ of exact exchange, in one snapshot of PET-MAD's zero-point and 300 K vibrations. The sheet is cut from the 2H crystal, as r²SCAN+rVV10 relaxes that. Its edges are the free sheet's in HSE06, each moved as spin–orbit coupling moves r²SCAN's. The code is our DFT code, but for the crystal, the spin–orbit shifts and the glass's ε∞, which are VASP's.", "check_against_measurements": {"summary": "This method failed its check, against 20 barriers for holes by photoemission on MoS₂ and WS₂ of one or more layers. A change of insulator was 1.31 eV off (root mean square), where 0.5 was allowed and predicting no change gives 1.28. The values were 1.0 eV off, and the worst, one each of TiO₂ and ZnO, 2.5 eV. Three changes of channel on silica were 0.95 eV off, against 0.57. Six conduction edges by internal photoemission were from 0.4 eV too low to 1.4 eV too high. These figures are from before hydrogen was tethered to the anions in the melt. The channel's gap, which the barrier for electrons subtracts, is unchecked, as are the density, the permittivity and the bonds.", "properties": {}}, "caveats": ["The barriers rest on the dipoles of the film's faces, which the potential and the assumed amount of hydrogen set, and the standard errors leave that out. The potential feels no long-range field, and nothing keeps a film unpolarised. So a stack's barriers are for the film's middle, between faces whose own can differ by 2 eV. An insulator that is grown on a sheet may meet it quite differently, and its screening of the sheet's gap isn't included.", "A stack has a gap if r²SCAN gives it over 0.3 eV at its one k-point. The others are averaged in, and the mean is unsound if they are the majority.", "By our own rule, a cell is partly crystallised if its cations' strongest Bragg peak is over half a perfect crystal's. Glassy ones have 0.15 to 0.4 of it, and some lie between.", "The hybrid's gaps of these glasses can miss those of real films by about 2 eV either way. Silica's is 9.9 eV against a measured 8.9 (Afanas'ev and Stesmans, 2000).", "The quick quench leaves defects in some films, such as molecules of water, or silicon with under four anions."], "this_stack": {"electron_barrier_ev": 1.931, "hole_barrier_ev": 3.386, "r2scan_gap_at_one_k_point_ev": 2.249}, "mean_of_all_stacks": {"electron_barrier_ev": 1.613, "hole_barrier_ev": 3.702, "percent_with_a_gap": 100.0}, "partly_crystallised": false, "strongest_bragg_peak_of_the_cations": 0.215, "closest_pair_across_without_hydrogen": {"atoms": "Se–O", "angstrom": 2.99}, "hydrogens_on_no_anion": 0, "oxygens_with_two_or_more_hydrogens": 1, "quench_ps": 14.7, "structure_from_learned_potential": {"lattice_angstrom": [[11.424, 0.0, 0.0], [-5.712, 9.894, 0.0], [0.0, 0.0, 24.479]], "sites_fractional": [["W", 0.1804, 0.6679, 0.0657], ["Se", 0.8477, 0.3335, 0.9999], ["Se", 0.8461, 0.3332, 0.1346], ["W", 0.3468, 0.0015, 0.0656], ["Se", 0.0133, 0.6668, 0.9977], ["Se", 0.0144, 0.6688, 0.1339], ["W", 0.1812, 0.1686, 0.0658], ["Se", 0.8472, 0.8336, 0.9972], ["Se", 0.8466, 0.8349, 0.1328], ["W", 0.3469, 0.5014, 0.0657], ["Se", 0.0153, 0.1707, 0.9984], ["Se", 0.013, 0.1664, 0.1337], ["W", 0.5133, 0.8342, 0.0644], ["Se", 0.1796, 0.5006, 0.998], ["Se", 0.1814, 0.5023, 0.1343], ["W", 0.5126, 0.3337, 0.0661], ["Se", 0.1803, 0.0016, 0.9978], ["Se", 0.1796, 0.0009, 0.1335], ["W", 0.6796, 0.6683, 0.0651], ["Se", 0.3472, 0.3347, 0.9978], ["Se", 0.3467, 0.3351, 0.134], ["W", 0.8473, 0.001, 0.0646], ["Se", 0.5129, 0.6668, 0.9969], ["Se", 0.5139, 0.6692, 0.1331], ["W", 0.6793, 0.1667, 0.0661], ["Se", 0.3459, 0.8349, 0.9969], ["Se", 0.3481, 0.8352, 0.1329], ["W", 0.8484, 0.5012, 0.0664], ["Se", 0.5136, 0.1682, 0.9979], ["Se", 0.513, 0.1669, 0.1341], ["W", 0.0137, 0.8342, 0.0653], ["Se", 0.6808, 0.5, 0.9982], ["Se", 0.6809, 0.5024, 0.1326], ["W", 0.0146, 0.3354, 0.0669], ["Se", 0.6805, 0.0018, 0.9967], ["Se", 0.6809, 0.9992, 0.1316], ["Hf", 0.3843, 0.4368, 0.4707], ["Hf", 0.7624, 0.1096, 0.5161], ["Al", 0.9513, 0.5937, 0.7667], ["Al", 0.0769, 0.6818, 0.583], ["O", 0.5822, 0.7805, 0.7024], ["O", 0.9534, 0.163, 0.2717], ["O", 0.7949, 0.6014, 0.599], ["O", 0.3982, 0.4778, 0.6736], ["Al", 0.1986, 0.7433, 0.4622], ["O", 0.6997, 0.9951, 0.5908], ["Al", 0.642, 0.8293, 0.7729], ["Al", 0.0803, 0.0532, 0.83], ["O", 0.0638, 0.1791, 0.7949], ["O", 0.4547, 0.3927, 0.7843], ["Al", 0.7888, 0.0803, 0.2887], ["O", 0.8848, 0.5112, 0.7039], ["Hf", 0.1363, 0.9077, 0.3638], ["O", 0.6334, 0.4897, 0.7101], ["O", 0.1898, 0.7969, 0.5295], ["O", 0.5973, 0.7883, 0.4193], ["O", 0.2809, 0.6234, 0.7292], ["O", 0.5152, 0.8902, 0.3533], ["Hf", 0.4571, 0.9211, 0.8282], ["Al", 0.8586, 0.6015, 0.3829], ["O", 0.8764, 0.7448, 0.6995], ["Al", 0.96, 0.4252, 0.67], ["Hf", 0.505, 0.2195, 0.5566], ["Al", 0.8613, 0.8477, 0.3361], ["Al", 0.7136, 0.2635, 0.836], ["O", 0.8239, 0.8546, 0.6113], ["O", 0.0372, 0.9057, 0.7902], ["O", 0.0669, 0.3308, 0.5025], ["O", 0.8362, 0.629, 0.7961], ["O", 0.0366, 0.9923, 0.3219], ["O", 0.2629, 0.2611, 0.7241], ["O", 0.3528, 0.8134, 0.4262], ["Al", 0.6471, 0.5185, 0.7842], ["Al", 0.5362, 0.9031, 0.4328], ["Al", 0.451, 0.3653, 0.7081], ["O", 0.6174, 0.2833, 0.4006], ["O", 0.8798, 0.0212, 0.4849], ["O", 0.4571, 0.7688, 0.6191], ["Hf", 0.1191, 0.2079, 0.5492], ["O", 0.1109, 0.9564, 0.4428], ["O", 0.8406, 0.3703, 0.882], ["O", 0.8215, 0.937, 0.7673], ["O", 0.5545, 0.0574, 0.666], ["Al", 0.5957, 0.7842, 0.3446], ["O", 0.556, 0.9418, 0.504], ["O", 0.7166, 0.0681, 0.4287], ["Al", 0.2837, 0.4886, 0.3455], ["Hf", 0.5145, 0.015, 0.2907], ["O", 0.5612, 0.5952, 0.6028], ["O", 0.3357, 0.8663, 0.6862], ["O", 0.602, 0.4666, 0.2585], ["O", 0.8212, 0.5432, 0.4527], ["O", 0.3921, 0.7941, 0.2725], ["O", 0.8434, 0.8484, 0.4167], ["O", 0.8328, 0.7406, 0.511], ["Al", 0.9637, 0.9163, 0.4852], ["O", 0.4981, 0.1775, 0.2938], ["Al", 0.2526, 0.3045, 0.7929], ["O", 0.35, 0.0536, 0.605], ["O", 0.6964, 0.7243, 0.3103], ["O", 0.1946, 0.2251, 0.4681], ["O", 0.6499, 0.0109, 0.2449], ["O", 0.2526, 0.4386, 0.8261], ["O", 0.2129, 0.5979, 0.3455], ["Hf", 0.4434, 0.1992, 0.8012], ["Al", 0.9637, 0.8622, 0.6467], ["Al", 0.691, 0.7385, 0.4635], ["O", 0.2293, 0.236, 0.6163], ["O", 0.6642, 0.6869, 0.7881], ["O", 0.6423, 0.1676, 0.5638], ["O", 0.456, 0.1998, 0.7197], ["Al", 0.5595, 0.8497, 0.5618], ["O", 0.9368, 0.1538, 0.5773], ["Al", 0.8383, 0.0108, 0.4118], ["O", 0.5462, 0.1239, 0.851], ["O", 0.0985, 0.7241, 0.402], ["O", 0.9979, 0.9951, 0.891], ["O", 0.6819, 0.53, 0.3739], ["O", 0.7884, 0.1948, 0.7971], ["Hf", 0.7923, 0.2796, 0.3931], ["O", 0.1121, 0.7286, 0.7453], ["Al", 0.2742, 0.1279, 0.4507], ["Al", 0.6318, 0.4304, 0.4426], ["O", 0.2102, 0.0046, 0.6973], ["O", 0.8987, 0.4797, 0.3606], ["Al", 0.3883, 0.0456, 0.6743], ["O", 0.0122, 0.517, 0.8131], ["O", 0.7171, 0.1595, 0.3286], ["O", 0.0042, 0.0314, 0.665], ["O", 0.8009, 0.0906, 0.6794], ["O", 0.0, 0.1452, 0.3905], ["O", 0.4917, 0.326, 0.6184], ["O", 0.0111, 0.3472, 0.7179], ["O", 0.4461, 0.3678, 0.3382], ["Al", 0.5053, 0.887, 0.6864], ["O", 0.8337, 0.3191, 0.6277], ["Al", 0.7105, 0.1496, 0.6328], ["Al", 0.856, 0.0216, 0.6273], ["O", 0.828, 0.2965, 0.4803], ["O", 0.3232, 0.4139, 0.5465], ["Al", 0.2088, 0.7008, 0.6932], ["Al", 0.3253, 0.7776, 0.3466], ["Al", 0.4687, 0.2297, 0.3572], ["Al", 0.721, 0.7086, 0.5736], ["Al", 0.495, 0.6505, 0.6562], ["Al", 0.0962, 0.295, 0.432], ["O", 0.1025, 0.5962, 0.6395], ["O", 0.3279, 0.9801, 0.7941], ["Al", 0.7818, 0.5702, 0.6717], ["Al", 0.4074, 0.417, 0.6075], ["O", 0.5812, 0.5615, 0.4614], ["O", 0.0754, 0.8255, 0.6097], ["O", 0.31, 0.7385, 0.8461], ["O", 0.5422, 0.9213, 0.7602], ["Al", 0.8521, 0.7922, 0.7705], ["Al", 0.9903, 0.4324, 0.5], ["O", 0.4399, 0.3062, 0.4506], ["Al", 0.0663, 0.5411, 0.3884], ["O", 0.7748, 0.953, 0.3398], ["Al", 0.8086, 0.5471, 0.5271], ["O", 0.2117, 0.3247, 0.3183], ["O", 0.2628, 0.4448, 0.4158], ["Hf", 0.9032, 0.1613, 0.751], ["O", 0.3079, 0.1062, 0.3821], ["Al", 0.1773, 0.1372, 0.6766], ["O", 0.6333, 0.7677, 0.5278], ["O", 0.4582, 0.6041, 0.3344], ["Al", 0.0625, 0.1649, 0.3202], ["O", 0.3382, 0.0856, 0.5084], ["O", 0.9389, 0.7481, 0.3415], ["Al", 0.5805, 0.5435, 0.3237], ["Al", 0.2132, 0.961, 0.5587], ["O", 0.6431, 0.3996, 0.5182], ["O", 0.1172, 0.5658, 0.4615], ["O", 0.0823, 0.0084, 0.5423], ["Al", 0.1743, 0.9045, 0.757], ["O", 0.2878, 0.9026, 0.3255], ["Hf", 0.2125, 0.5724, 0.8029], ["O", 0.2637, 0.1693, 0.8313], ["O", 0.5994, 0.8566, 0.8457], ["O", 0.9589, 0.54, 0.5443], ["O", 0.0042, 0.3624, 0.3975], ["O", 0.6442, 0.3617, 0.8113], ["H", 0.3493, 0.335, 0.3261], ["H", 0.3298, 0.7572, 0.2425], ["H", 0.5695, 0.3692, 0.2611], ["H", 0.6524, 0.5027, 0.2247], ["H", 0.6046, 0.8021, 0.8744], ["H", 0.9698, 0.0511, 0.9093], ["H", 0.8236, 0.4293, 0.9043], ["H", 0.9475, 0.4564, 0.8437]]}, "structure_after_r2scan": {"lattice_angstrom": [[11.424, 0.0, 0.0], [-5.712, 9.894, 0.0], [0.0, 0.0, 24.479]], "sites_fractional": [["W", 0.2638, 0.685, 0.0677], ["Se", 0.9326, 0.3514, 0.0005], ["Se", 0.9306, 0.3506, 0.1372], ["W", 0.4306, 0.0189, 0.0675], ["Se", 0.0966, 0.6839, 0.9995], ["Se", 0.098, 0.6852, 0.1365], ["W", 0.2634, 0.1848, 0.0677], ["Se", 0.9303, 0.8503, 0.9995], ["Se", 0.9307, 0.8522, 0.1363], ["W", 0.4307, 0.5186, 0.0679], ["Se", 0.0981, 0.1866, 0.9996], ["Se", 0.0972, 0.1836, 0.1366], ["W", 0.598, 0.8522, 0.0675], ["Se", 0.2633, 0.5176, 0.9998], ["Se", 0.2648, 0.5193, 0.1366], ["W", 0.5961, 0.3505, 0.0681], ["Se", 0.2629, 0.0177, 0.9993], ["Se", 0.2636, 0.018, 0.136], ["W", 0.7639, 0.686, 0.0681], ["Se", 0.4305, 0.3516, 0.9995], ["Se", 0.4291, 0.3508, 0.136], ["W", 0.9319, 0.0183, 0.0672], ["Se", 0.5973, 0.685, 0.9994], ["Se", 0.597, 0.6861, 0.1363], ["W", 0.7645, 0.1851, 0.0682], ["Se", 0.4305, 0.852, 0.9992], ["Se", 0.4313, 0.8526, 0.1353], ["W", 0.9318, 0.5176, 0.0685], ["Se", 0.598, 0.1855, 0.9996], ["Se", 0.5969, 0.1843, 0.1363], ["W", 0.0965, 0.8506, 0.0679], ["Se", 0.7642, 0.5182, 0.0006], ["Se", 0.7639, 0.5184, 0.1358], ["W", 0.0979, 0.3514, 0.0689], ["Se", 0.7648, 0.0193, 0.9992], ["Se", 0.7659, 0.018, 0.1354], ["Hf", 0.3654, 0.4329, 0.4692], ["Hf", 0.7457, 0.1067, 0.5157], ["Al", 0.9289, 0.5884, 0.768], ["Al", 0.0554, 0.6783, 0.5828], ["O", 0.56, 0.7752, 0.7022], ["O", 0.9363, 0.156, 0.2694], ["O", 0.7744, 0.596, 0.5988], ["O", 0.3781, 0.474, 0.6728], ["Al", 0.1803, 0.74, 0.4616], ["O", 0.6803, 0.9919, 0.5903], ["Al", 0.6192, 0.8247, 0.7731], ["Al", 0.0574, 0.0521, 0.8297], ["O", 0.0445, 0.1771, 0.7924], ["O", 0.434, 0.3869, 0.7838], ["Al", 0.7719, 0.0747, 0.2865], ["O", 0.864, 0.5075, 0.7047], ["Hf", 0.1188, 0.9032, 0.3626], ["O", 0.614, 0.486, 0.7104], ["O", 0.1701, 0.7938, 0.529], ["O", 0.579, 0.7842, 0.4185], ["O", 0.2553, 0.6165, 0.7298], ["O", 0.4978, 0.8867, 0.3527], ["Hf", 0.4364, 0.9171, 0.8283], ["Al", 0.8367, 0.5954, 0.3826], ["O", 0.8554, 0.7415, 0.6995], ["Al", 0.938, 0.4214, 0.6703], ["Hf", 0.4847, 0.2149, 0.5584], ["Al", 0.8437, 0.844, 0.3355], ["Al", 0.692, 0.2593, 0.8382], ["O", 0.8048, 0.8513, 0.6111], ["O", 0.0149, 0.9021, 0.7913], ["O", 0.0479, 0.3268, 0.5012], ["O", 0.8143, 0.6254, 0.7963], ["O", 0.0186, 0.9871, 0.3207], ["O", 0.2452, 0.2574, 0.7227], ["O", 0.3353, 0.8088, 0.4258], ["Al", 0.6253, 0.5138, 0.7847], ["Al", 0.5187, 0.8994, 0.432], ["Al", 0.4332, 0.3595, 0.7065], ["O", 0.5989, 0.2783, 0.3987], ["O", 0.8655, 0.0207, 0.4839], ["O", 0.4382, 0.7658, 0.6182], ["Hf", 0.0986, 0.2024, 0.5479], ["O", 0.0939, 0.9526, 0.4418], ["O", 0.8136, 0.3624, 0.8866], ["O", 0.7991, 0.9331, 0.7672], ["O", 0.5332, 0.0526, 0.6655], ["Al", 0.5774, 0.7799, 0.3438], ["O", 0.5383, 0.9394, 0.503], ["O", 0.6998, 0.0644, 0.4279], ["Al", 0.2651, 0.4838, 0.3439], ["Hf", 0.4969, 0.0068, 0.288], ["O", 0.5419, 0.5921, 0.6019], ["O", 0.3142, 0.8604, 0.686], ["O", 0.601, 0.4762, 0.2559], ["O", 0.7998, 0.5366, 0.4523], ["O", 0.3732, 0.7843, 0.2727], ["O", 0.8252, 0.8455, 0.4165], ["O", 0.8137, 0.7364, 0.5104], ["Al", 0.9458, 0.9121, 0.484], ["O", 0.4799, 0.1672, 0.2925], ["Al", 0.2342, 0.3014, 0.7914], ["O", 0.3289, 0.0488, 0.6053], ["O", 0.6789, 0.7206, 0.3098], ["O", 0.1762, 0.2209, 0.4669], ["O", 0.6331, 0.0024, 0.2425], ["O", 0.2338, 0.4349, 0.8253], ["O", 0.1942, 0.5928, 0.345], ["Hf", 0.4223, 0.1943, 0.8016], ["Al", 0.9444, 0.8593, 0.6471], ["Al", 0.6721, 0.7347, 0.463], ["O", 0.2083, 0.2303, 0.6151], ["O", 0.6418, 0.6825, 0.7882], ["O", 0.6222, 0.1636, 0.5634], ["O", 0.436, 0.1931, 0.7201], ["Al", 0.5406, 0.8471, 0.561], ["O", 0.9171, 0.1503, 0.5767], ["Al", 0.822, 0.0085, 0.4108], ["O", 0.5243, 0.119, 0.8514], ["O", 0.0831, 0.7214, 0.4008], ["O", 0.97, 0.0017, 0.8901], ["O", 0.6603, 0.5242, 0.3734], ["O", 0.769, 0.1928, 0.7988], ["Hf", 0.7736, 0.2746, 0.3916], ["O", 0.0894, 0.7244, 0.7463], ["Al", 0.2571, 0.1253, 0.4491], ["Al", 0.6106, 0.4246, 0.4414], ["O", 0.1876, 0.9987, 0.6977], ["O", 0.88, 0.4765, 0.36], ["Al", 0.3665, 0.0396, 0.6751], ["O", 0.9888, 0.5124, 0.8154], ["O", 0.7021, 0.1549, 0.3268], ["O", 0.9839, 0.0282, 0.6649], ["O", 0.7802, 0.0867, 0.6792], ["O", 0.9831, 0.1422, 0.3888], ["O", 0.4714, 0.322, 0.6207], ["O", 0.9887, 0.3438, 0.7184], ["O", 0.4304, 0.3619, 0.3309], ["Al", 0.484, 0.882, 0.686], ["O", 0.8122, 0.3153, 0.6278], ["Al", 0.6897, 0.1455, 0.6327], ["Al", 0.8363, 0.0181, 0.6271], ["O", 0.8085, 0.2925, 0.4798], ["O", 0.3056, 0.408, 0.5451], ["Al", 0.1856, 0.6963, 0.6941], ["Al", 0.3066, 0.7725, 0.3462], ["Al", 0.4506, 0.2248, 0.3544], ["Al", 0.7023, 0.7055, 0.573], ["Al", 0.4749, 0.6465, 0.6553], ["Al", 0.078, 0.2909, 0.4309], ["O", 0.0801, 0.5928, 0.6397], ["O", 0.307, 0.9755, 0.7937], ["Al", 0.7621, 0.5672, 0.672], ["Al", 0.3868, 0.4125, 0.6069], ["O", 0.5623, 0.5577, 0.4614], ["O", 0.0551, 0.8227, 0.6092], ["O", 0.2894, 0.7345, 0.8458], ["O", 0.5192, 0.9163, 0.7598], ["Al", 0.8299, 0.7881, 0.7709], ["Al", 0.9711, 0.4284, 0.4993], ["O", 0.4202, 0.3043, 0.4456], ["Al", 0.0475, 0.5374, 0.3877], ["O", 0.7574, 0.9492, 0.3391], ["Al", 0.7866, 0.5399, 0.5268], ["O", 0.1934, 0.3207, 0.3164], ["O", 0.2441, 0.4401, 0.4142], ["Hf", 0.8806, 0.1576, 0.7513], ["O", 0.2901, 0.1016, 0.3805], ["Al", 0.1571, 0.1329, 0.676], ["O", 0.6165, 0.7669, 0.5272], ["O", 0.4405, 0.5988, 0.3336], ["Al", 0.0452, 0.1602, 0.3185], ["O", 0.3206, 0.0868, 0.5083], ["O", 0.919, 0.7427, 0.3419], ["Al", 0.5633, 0.5399, 0.3218], ["Al", 0.1938, 0.9578, 0.5582], ["O", 0.6193, 0.3928, 0.5177], ["O", 0.098, 0.5624, 0.461], ["O", 0.0633, 0.0043, 0.5412], ["Al", 0.1516, 0.9006, 0.758], ["O", 0.2688, 0.8964, 0.3243], ["Hf", 0.1901, 0.567, 0.8038], ["O", 0.241, 0.1645, 0.8305], ["O", 0.579, 0.8532, 0.8456], ["O", 0.9392, 0.5362, 0.5436], ["O", 0.9848, 0.3583, 0.3971], ["O", 0.6234, 0.3577, 0.8122], ["H", 0.3333, 0.331, 0.3204], ["H", 0.3102, 0.7417, 0.2433], ["H", 0.5661, 0.3787, 0.2553], ["H", 0.6784, 0.5211, 0.2317], ["H", 0.5841, 0.7981, 0.8741], ["H", 0.9267, 0.0501, 0.9027], ["H", 0.7942, 0.4224, 0.9074], ["H", 0.9261, 0.453, 0.846]]}, "definitions": "The barrier for holes is the channel's valence edge less the insulator's, and that for electrons is the insulator's conduction edge less the channel's. By our own rule, the glass's valence edge passes over one filled level for every 20 anions, which in oxides usually puts it 0.2 to 0.7 eV under the highest, and with nitrogen can put it further. Its conduction edge passes over up to as many empty levels that are spread over fewer than ten atoms.", "run_times": ["r²SCAN and HSE06 on the channel in our DFT code, 2 runs (3 to 12 atoms): 24 to 45 s each on 16 vCPUs (AMD EPYC, Intel Xeon).", "melt, quench and vibrations of the glass with PET-MAD, 6 runs (117 atoms): 940 to 1,363 s each on 4 vCPUs (Intel Xeon).", "r²SCAN relaxation of the glass in our DFT code, 6 runs (117 atoms): 84 to 136 s each on 16 vCPUs (AMD EPYC).", "levels of the glass in our DFT code, once with HSE06 and twice with dielectric-dependent PBE0, 6 runs (117 atoms): 218 to 411 s each on 16 vCPUs (AMD EPYC).", "melt and quench of the film with PET-MAD, 16 runs (155 atoms): 2,540 to 5,944 s each on 4 vCPUs (AMD EPYC).", "relaxation of the sheet on the film with PET-MAD and D3, 16 runs (191 atoms): 163 to 2,633 s each on 4 vCPUs (AMD EPYC, Intel Xeon).", "r²SCAN+rVV10 relaxation of the stack in our DFT code, 16 runs (191 atoms): 76 to 162 s each on 16 vCPUs (AMD EPYC, Intel Xeon)."]}